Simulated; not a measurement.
{"formula": "Ti4NiZn", "space_group": "P4/mmm", "property": "plasma frequency and Fermi velocity", "method": {"name": "r²SCAN", "program": "The DFT code and BoltzTraP2 26.3.1", "known_error": "In our tests on 28 metals, its plasma frequencies missed the measured ones by 13% in the median and were mostly too high, most of all in the magnets Fe and FeSn, at 1.7 and 2.6 times the measured."}, "notes": ["BoltzTraP2 interpolated the bands from 1360 irreducible k-points. The sums over the Fermi surface are at 300 K, without spin–orbit coupling. The plasma frequency is Drude's, unscreened. All electrons are taken to have one mean free path λ, which isn't calculated. Correlations that make electrons heavier are left out."], "values": {"plasma_frequency_eV": 3.32, "rms_fermi_velocity_1e5_m_per_s": 3.06, "resistivity_times_mean_free_path_1e-16_ohm_m2": 14.4, "lowest_plasma_frequency_eV": 2.52, "highest_plasma_frequency_eV": 3.65, "resistivity_times_mean_free_path_along_best_axis_1e-16_ohm_m2": 11.9, "resistivity_times_mean_free_path_along_worst_axis_1e-16_ohm_m2": 24.7}, "structure": {"cell": {"a": 2.981, "c": 10.3}, "sites": [["Ti", "2g", 0, 0, 0.3284], ["Ti", "2h", 0.5, 0.5, 0.1495], ["Ni", "1a", 0, 0, 0], ["Zn", "1d", 0.5, 0.5, 0.5]], "relaxed_in": "r²SCAN", "starting_structure": "a calculated one from the Open Quantum Materials Database"}, "ground_state": {"method": "r²SCAN", "program": "dft", "energy_above_hull_meV_per_atom": 0, "magnetic_order": "none"}, "notes_on_the_results": {"notes": ["The plasma frequency is 3.65 eV in the ab plane and 2.52 along c, with a root mean square of 3.32. On their own k-mesh, these sums have 0.69 states per eV and atom at the Fermi level.", "The resistivity times λ is 11.9 × 10⁻¹⁶ Ω m² in the ab plane and 24.7 along c, with a harmonic mean of 14.4."]}, "run_times": {"this_property": ["r²SCAN single point with band energies, 5 runs (6 atoms, 484 k-points): from 12 s (bands at 84 k-points) to 29 s (bands at 320 k-points) on 4 vCPUs (AMD EPYC), summing to 98 s.", "r²SCAN single point with band energies, 2 runs (6 atoms, 484 k-points): 10 s (bands at 510 k-points) and 14 s (bands at 1,360 k-points) on 16 vCPUs (AMD EPYC).", "BoltzTraP2, band interpolation and Boltzmann transport, 4 runs (6 atoms, 5 bands): from 4 s (84 irreducible k-points) to 14 s (1,360 irreducible k-points) on 4 vCPUs (AMD EPYC), summing to 27 s.", "Together these used 15 vCPU-minutes."]}}